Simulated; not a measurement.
{"formula": "Ca2CuZn3", "space_group": "Fmmm", "property": "relaxed structure and formation energy", "method": {"name": "r²SCAN", "program": "dft", "known_error": "On alloys and other crystals with few anions or none in our tests, it missed measured formation enthalpies by 0.05 eV per atom and volumes by 1.5% on average. Its competing phases and elements may have used any of our builds. Put on one zero, their energies agreed within 0.13 meV per atom in nine of ten, but about one magnetic run in fifty ended in another state."}, "notes": ["A learned potential took the relaxation's first steps, and DFT finished it. No distortion of lower symmetry was looked for, except any that an order of spins or orbitals brings, so the crystal may be unstable against one.", "The hull is built from a list of measured and predicted phases of these elements, in the same method. Most of those were relaxed by a learned potential and then loosely by DFT, which in a few left the potential's cell as it was.", "In our tests the cohesive energies of 22 transition metals missed by 0.4 eV per atom on average, and a compound carries its elements' errors in proportion.", "The states at the Fermi level are averaged over about 0.1 eV.", "A label such as Ca1 counts that element's sites, in the structure's order.", "The formation energy is relative to fcc Ca, fcc Cu and hcp Zn.", "Our list of phases has no other structure of this formula, so none was compared."], "structure": {"cell": {"a": 7.772, "b": 8.69, "c": 15.018}, "sites": [["Ca", "8f", 0.25, 0.25, 0.25], ["Ca", "8g", 0.2468, 0, 0], ["Cu", "8i", 0, 0, 0.1665], ["Zn", "8i", 0, 0, 0.331], ["Zn", "16m", 0, 0.2467, 0.0847]], "relaxed_in": "r²SCAN", "before_relaxation": {"source": "a calculated one from the Alexandria database", "space_group": "Fmmm", "cell": {"a": 7.61, "b": 8.907, "c": 15.298}, "sites": [["Ca", "8f", 0.25, 0.25, 0.25], ["Ca", "8g", 0.2469, 0, 0], ["Cu", "8i", 0, 0, 0.1663], ["Zn", "8i", 0, 0, 0.3311], ["Zn", "16m", 0, 0.2466, 0.0849]]}}, "values": {"formation_energy_eV_per_atom": -0.23, "energy_above_hull_meV_per_atom": 39, "cohesive_energy_eV_per_atom": 2.31, "band_gap_eV": 0.0, "states_at_fermi_level_per_eV_per_atom": 0.52, "unenhanced_sommerfeld_coefficient_mJ_per_K2_per_mol_of_atoms": 1.22, "density_g_per_cm3": 4.45, "volume_Å3_per_atom": 21.13, "magnetic_order": "none", "dimensions_of_bonding": 3, "is_polar": false, "nearest_neighbours_Å": {"Cu–Zn": 2.47, "Ca–Zn": 3.15}, "neighbours": {"Ca1": "8 Zn (4 at 3.15 and 4 at 3.16 Å) and 4 Cu at 3.17 Å", "Ca2": "10 Zn (4 at 3.15 and 6 at 3.21 Å) and 2 Cu at 3.15 Å", "Cu": "3 Zn at 2.47 Å and 6 Ca (2 at 3.15 and 4 at 3.17 Å)", "Zn1": "1 Cu at 2.47 Å, 2 Zn at 2.54 Å and 6 Ca (4 at 3.16 and 2 at 3.21 Å)", "Zn2": "1 Cu at 2.47 Å, 2 Zn at 2.54 Å and 6 Ca (4 at 3.15 and 2 at 3.21 Å)"}, "shortest_distances_of_other_pairs_Å": {"Ca–Ca": 3.84}, "lowest_mixture_of_other_formulas": [{"formula": "CaZn2", "space_group": "Imma", "share_of_atoms": 0.625, "formation_energy_eV_per_atom": -0.318, "structure_is_from": "the Materials Project"}, {"formula": "Ca3Cu4Zn2", "space_group": "C2/m", "share_of_atoms": 0.375, "formation_energy_eV_per_atom": -0.188, "structure_is_from": "OQMD"}], "energy_above_that_mixture_meV_per_atom": 39}, "notes_on_the_results": {"notes": ["The relaxed crystal is itself among the listed phases, one from Alexandria.", "No lower state came from starting with parallel or opposed spins."]}, "run_times": {"relaxation_and_ground_state": ["The learned potential PET-MAD, first guess at the structure, which DFT may not use (12 atoms): 15 s on 4 vCPUs (AMD EPYC).", "r²SCAN single point, 7 runs (12 atoms): from 16 s (128 k-points, light settings) to 36 s (128 k-points, spin-polarised, light settings) on 4 vCPUs (AMD EPYC), summing to 2.9 min.", "r²SCAN single point, 4 runs: from 11 s (12 atoms, 400 k-points) to 23 s (24 atoms, 64 k-points, spin-polarised, light settings) on 16 vCPUs (AMD EPYC), summing to 70 s.", "r²SCAN relaxation, 2 runs (12 atoms): 18 s (189 k-points, 6 steps) and 22 s (400 k-points, 5 steps) on 16 vCPUs (AMD EPYC).", "r²SCAN single point with band energies (12 atoms, 192 k-points, bands at 160 k-points): 20 s on 16 vCPUs (AMD EPYC).", "Together these used 47 vCPU-minutes."]}}